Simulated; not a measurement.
{"formula": "BN", "space_group": "P6_3mc", "property": "point defect", "of": {"defect": "B on N's site"}, "method": {"name": "HSE06 supercell at one k-point, with the atoms held where r²SCAN left them after a search in PBEsol, and corrected for its size", "program": "VASP 6.6.1, with our DFT code for the band gap and the permittivities, and pydefect 0.10.1 for the correction", "known_error": "This sort of defect wasn't checked systematically, but donors' levels deeper than 0.1 eV were 0.3 eV from measured ones on average, and anion vacancies' 0.5 eV; it binds localised holes less deeply than our study in r²SCAN, by up to 2 eV in the widest gaps."}, "notes": ["Charges from +2 to −2 were calculated, in a supercell of 128 atoms whose images lie 9.8 Å apart. There, at one mean-value k-point, away from Γ, VASP relaxed 14 defect structures with PBEsol, and then, with r²SCAN, the best at each charge that the defect held. A relaxation stops, often at its first step in the second functional, once it is predicted to gain under 4 meV more in the first or 8 meV in the second, and that gain is counted. One that runs out of steps may have up to 50 meV left. The size correction (after Kumagai and Oba) uses a static permittivity of 6.7 to 7.2 by axis.", "VASP then ran HSE06 on six of the defect's structures and on the perfect cell, with the atoms held. Those are the states that were stable in r²SCAN or might become so, and the hybrid hasn't tested any other charge. The valence-band top is the perfect cell's highest level, moved by r²SCAN's step from its k-point to the true top, and the gap of 6.5 eV is HSE06's by our DFT code.", "Only the nearest neighbours are listed, so longer bonds may be left out.", "The remaining notes are on the crystal's structure and ground state.", "The gap in r²SCAN is typically 20 to 30% too narrow, by our tests."], "caution": "Some of these results are doubtful; see the notes after them.", "values": {"host_band_gap_eV": 6.53, "stable_charges": [2, 1, 0, -1, -2], "transition_levels": [{"charges": "+2/+1", "above_valence_band_eV": 0.12, "below_conduction_band_eV": 6.41}, {"charges": "+1/0", "above_valence_band_eV": 1.23, "below_conduction_band_eV": 5.3}, {"charges": "0/-1", "above_valence_band_eV": 2.29, "below_conduction_band_eV": 4.24}, {"charges": "-1/-2", "above_valence_band_eV": 3.76, "below_conduction_band_eV": 2.77}]}, "structure": {"cell": {"a": 2.544, "c": 4.208}, "sites": [["B", "2b", "1/3", "2/3", 0], ["N", "2b", "1/3", "2/3", 0.3746]], "relaxed_in": "r²SCAN", "starting_structure": "a calculated one from the Materials Project"}, "ground_state": {"method": "r²SCAN", "program": "our DFT code", "energy_above_hull_meV_per_atom": 78, "magnetic_order": "none"}, "notes_on_the_results": {"notes": ["As the Fermi level rises through the gap, the defect's charge goes from +2 to +1, then 0, then −1, then −2. (+2/+1) lies 0.12 eV above the valence-band top and 6.41 eV below the conduction-band bottom. (+1/0) lies 1.23 eV above the valence-band top and 5.30 eV below the conduction-band bottom. (0/−1) lies 2.29 eV above the valence-band top and 4.24 eV below the conduction-band bottom. (−1/−2) lies 3.76 eV above the valence-band top and 2.77 eV below the conduction-band bottom.", "Counting from the valence-band top, the study from r²SCAN's energies, in the same gap, has (+2/+1) at 0.37 eV; (+1/0) at 1.45 eV; (0/−1) unsettled at 2.34 eV; (−1/−2) at 3.93 eV. That study's energy at a charge of −1 isn't plain r²SCAN's, whose self-interaction tends to spread a carrier. The trapped hole's energy is taken from its orbital, as calculated in the same structure without that carrier.", "At a charge of −2, it has 4 B at 1.58 Å, where N had 4 B at 1.56 Å. At a charge of −1, with one unpaired electron and 73% of the atoms' spin on three B, it has 4 B at 1.59 to 1.67 Å, where N had 4 B at 1.56 Å. At a charge of 0, it has 4 B at 1.59 to 1.88 Å, where N had 4 B at 1.56 Å. At a charge of +1, with one unpaired electron and 64% of the atoms' spin on three B, it has 3 B at 1.58 to 1.70 Å, where N had 4 B at 1.56 Å (of which 1 B is now 1.97 Å away). At a charge of +2, it has 3 B at 1.57 to 1.89 Å, where N had 4 B at 1.56 Å (of which 1 B is now 2.02 Å away), and lies 0.3 Å off the site.", "At a charge of +2, HSE06 leaves a force of 0.9 eV/Å, net of any in the perfect cell, on an atom, so that state might gain up to some tenths of an eV by relaxing. With self-interaction taken out, the study in r²SCAN traps a hole 3.93 eV from the valence-band top, at a charge of −1. Methods can differ by half an eV or more on such a carrier, even on one structure.", "That near the valence-band top, and at so high a charge, (+2/+1) may not lie in the gap at all, given the error of the correction for the cell's size.", "HSE06 often makes so wide a gap too narrow, by a few tenths of an eV or, in the widest, by over 2 eV, so levels may lie further from one edge or both than is given, and one just inside the true gap may be missed.", "The remaining notes are on the crystal's structure and ground state.", "The crystal lies 78 meV per atom above another structure of this formula, a measured one (COD 9008997) in space group P6_3/mmc, whose strongest bonds, judged by their lengths, form layers."]}, "run_times": {"this_property": ["Our DFT code, r²SCAN single point (4 atoms, 486 k-points): 4 s on 4 vCPUs (AMD EPYC).", "Our DFT code, HSE06 single point with band energies, 2 runs (4 atoms, 320 k-points, bands at 1 k-point): 5 to 6 s each on 16 vCPUs (AMD EPYC).", "Our DFT code, r²SCAN single point with band energies (4 atoms, 1,008 k-points, bands at 4 k-points): 5 s on 4 vCPUs (AMD EPYC).", "Our DFT code, r²SCAN DFPT Γ-point phonons, permittivity and Born charges with their ground state (4 atoms, 486 k-points, further k-points of its own for the field's response): 9 s on 4 vCPUs (AMD EPYC).", "pydefect, finite-size charge corrections, 27 runs: 2 to 7 s each on 4 vCPUs (AMD EPYC), summing to 74 s.", "Its runs, timed or not, include those on the perfect crystal, and the semilocal search for the defect's structures."]}}